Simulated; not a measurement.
{"formula": "ScRu2RhGa4", "space_group": "R-3m", "property": "relaxed structure and formation energy", "method": {"name": "r²SCAN", "program": "dft", "known_error": "On alloys and other crystals with few anions or none in our tests, it missed measured formation enthalpies by 0.05 eV per atom and volumes by 1.5% on average. Its competing phases and elements may have used any of our builds. Put on one zero, their energies agreed within 0.13 meV per atom in nine of ten, but about one magnetic run in fifty ended in another state."}, "notes": ["A learned potential took the relaxation's first steps, and DFT finished it. No distortion of lower symmetry was looked for, except any that an order of spins or orbitals brings, so the crystal may be unstable against one.", "The hull is built from a list of measured and predicted phases of these elements, in the same method. Most of those were relaxed by a learned potential and then loosely by DFT, which in a few left the potential's cell as it was.", "In our tests the cohesive energies of 22 transition metals missed by 0.4 eV per atom on average, and a compound carries its elements' errors in proportion.", "The states at the Fermi level are averaged over about 0.1 eV.", "A label such as Ga1 counts that element's sites, in the structure's order.", "The formation energy is relative to hcp Sc (ferromagnetic in r²SCAN, unlike the real metal; the moments lower that metal by about 40 meV per Sc atom), hcp Ru, fcc Rh and α-Ga.", "Our list of phases has no other structure of this formula, so none was compared."], "values": {"formation_energy_eV_per_atom": -0.54, "energy_above_hull_meV_per_atom": 91, "cohesive_energy_eV_per_atom": 4.72, "band_gap_eV": 0.0, "states_at_fermi_level_per_eV_per_atom": 0.27, "unenhanced_sommerfeld_coefficient_mJ_per_K2_per_mol_of_atoms": 0.64, "density_g_per_cm3": 9.02, "volume_Å3_per_atom": 14.48, "magnetic_order": "none", "dimensions_of_bonding": 3, "is_polar": false, "nearest_neighbours_Å": {"Rh–Ga": 2.54, "Ru–Ga": 2.58, "Sc–Ga": 2.71}, "neighbours": {"Sc": "8 Ga (6 at 2.71 and 2 at 2.84 Å) and 6 Ru at 3.06 Å", "Ru": "8 Ga at 2.58 to 2.88 Å, 3 Sc at 3.06 Å and 3 Rh at 3.08 Å", "Rh": "8 Ga (2 at 2.54 and 6 at 2.60 Å) and 6 Ru at 3.08 Å", "Ga1": "3 Rh at 2.60 Å, 4 Ru (1 at 2.61 and 3 at 2.69 Å), 1 Sc at 2.84 Å and 6 Ga (3 at 2.93 and 3 at 3.04 Å)", "Ga2": "1 Rh at 2.54 Å, 4 Ru (3 at 2.58 and 1 at 2.88 Å), 3 Sc at 2.71 Å and 3 Ga at 3.04 Å"}, "lowest_mixture_of_other_formulas": [{"formula": "RuGa2", "space_group": "Fddd", "share_of_atoms": 0.562, "formation_energy_eV_per_atom": -0.439, "structure_is_from": "the Materials Project"}, {"formula": "ScRh2Ga", "space_group": "Fm-3m", "share_of_atoms": 0.25, "formation_energy_eV_per_atom": -1.038, "structure_is_from": "the Materials Project"}, {"formula": "ScRuGa", "space_group": "P-62m", "share_of_atoms": 0.188, "formation_energy_eV_per_atom": -0.665, "structure_is_by_analogy": true}], "energy_above_that_mixture_meV_per_atom": 91}, "structure": {"cell": {"a": 4.296, "c": 21.739}, "sites": [["Sc", "3a", 0, 0, 0], ["Ru", "6c", 0, 0, 0.2509], ["Rh", "3b", 0, 0, 0.5], ["Ga", "6c", 0, 0, 0.1308], ["Ga", "6c", 0, 0, 0.3833]], "relaxed_in": "r²SCAN", "before_relaxation": {"source": "a calculated one from the Alexandria database", "space_group": "R-3m", "cell": {"a": 4.341, "c": 21.911}, "sites": [["Sc", "3a", 0, 0, 0], ["Ru", "6c", 0, 0, 0.2514], ["Rh", "3b", 0, 0, 0.5], ["Ga", "6c", 0, 0, 0.1306], ["Ga", "6c", 0, 0, 0.3826]]}}, "notes_on_the_results": {"notes": ["No lower state came from starting with parallel spins."]}, "run_times": {"relaxation_and_ground_state": ["The learned potential PET-MAD, first guess at the structure, which DFT may not use (8 atoms): 11 s on 4 vCPUs (AMD EPYC).", "r²SCAN single point, 5 runs (8 atoms): from 10 s (108 k-points, spin-polarised) to 19 s (864 k-points) on 4 vCPUs (Intel Xeon), summing to 66 s.", "r²SCAN relaxation, 2 runs (8 atoms): 7 s (392 k-points, 5 steps) and 10 s (864 k-points, 4 steps) on 16 vCPUs (AMD EPYC).", "r²SCAN single point with band energies (8 atoms, 400 k-points, bands at 229 k-points): 9 s on 16 vCPUs (AMD EPYC).", "Together these used 12 vCPU-minutes."]}}